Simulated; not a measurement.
{"material": "amorphous As₃₈In₁₂Te₅₀", "nominal_atomic_percent": {"As": 38.0, "In": 12.0, "Te": 50.0}, "how_its_cells_were_made": "A learned potential (a NEP) cooled 6 melts of about 100 atoms (starting temperature 1200 K) at 0.7 K/ps, under 0.3 GPa, and another, PET-MAD, annealed them. VASP, in r²SCAN+rVV10 without spin, then relaxed each glass's atoms and volume at 0 K. The melts were cooled under a load, which was chosen to bring six trial glasses near their measured densities. So fast a quench leaves more disorder than a real glass has, and the composition may really crystallise or unmix.", "cell": "Number 1 of 6. One cell's values scatter about the glass's.", "atoms_in_the_cell": {"As": 38, "In": 12, "Te": 50}, "structure": {"method": "A learned potential's quench, last relaxed in r²SCAN+rVV10 by our DFT code.", "cubic_cell_side_angstrom": 14.726, "positions_angstrom": {"As": [[7.08, 0.85, 1.97], [4.31, 10.39, 9.33], [12.43, 7.38, 5.61], [4.19, 2.37, 6.12], [11.99, 7.56, 9.35], [10.0, 6.16, 0.66], [3.03, 9.19, 7.52], [4.05, 4.96, 0.88], [8.66, 13.69, 1.34], [11.81, 3.99, 6.72], [11.45, 11.27, 9.42], [6.78, 7.64, 13.9], [4.09, 8.91, 11.39], [14.25, 0.17, 3.84], [9.22, 8.07, 13.96], [2.58, 6.66, 14.38], [3.32, 2.73, 0.04], [14.55, 12.94, 12.55], [12.27, 13.5, 3.11], [10.74, 9.21, 10.71], [7.54, 13.73, 12.98], [10.58, 7.59, 7.28], [1.8, 2.25, 1.98], [2.84, 14.24, 3.87], [2.09, 1.58, 5.02], [8.02, 4.61, 0.46], [12.22, 2.63, 8.78], [1.19, 14.56, 1.99], [9.7, 10.03, 0.67], [13.44, 5.77, 7.17], [6.51, 13.31, 4.48], [7.98, 13.31, 8.47], [7.36, 14.67, 6.38], [9.91, 5.24, 7.71], [7.57, 6.11, 12.04], [8.71, 12.53, 3.55], [7.12, 12.15, 0.13], [3.4, 11.08, 2.32]], "In": [[5.32, 0.88, 10.15], [0.38, 9.87, 10.24], [0.07, 10.69, 3.67], [8.81, 5.79, 4.28], [3.36, 12.51, 12.81], [13.2, 7.64, 14.24], [3.36, 7.66, 3.92], [3.57, 6.11, 10.89], [10.9, 14.57, 11.34], [12.51, 1.12, 14.7], [6.92, 9.23, 6.52], [1.18, 3.62, 8.06]], "Te": [[1.07, 11.25, 1.12], [4.72, 7.32, 6.56], [13.52, 14.1, 10.45], [12.36, 11.54, 4.78], [11.9, 9.06, 1.65], [0.59, 7.06, 1.27], [10.49, 5.4, 10.28], [6.57, 6.84, 9.72], [1.64, 7.56, 9.06], [0.47, 4.62, 5.59], [9.16, 8.75, 4.86], [2.24, 11.97, 9.54], [1.25, 5.52, 12.41], [12.97, 9.76, 12.19], [1.74, 0.04, 13.06], [12.56, 2.13, 2.68], [4.9, 0.04, 7.37], [14.18, 3.58, 10.22], [9.45, 0.76, 8.97], [8.99, 2.73, 2.03], [5.71, 1.51, 14.48], [5.61, 4.4, 12.27], [2.9, 2.03, 10.88], [10.37, 1.87, 13.14], [6.26, 9.82, 12.57], [13.27, 10.06, 7.96], [0.87, 8.38, 4.93], [2.22, 9.9, 12.95], [4.46, 8.82, 1.64], [6.04, 2.54, 4.38], [13.19, 0.72, 7.11], [9.73, 11.69, 7.4], [6.93, 6.17, 2.27], [7.82, 10.03, 2.67], [1.22, 0.78, 7.51], [3.8, 4.04, 8.94], [5.69, 12.96, 11.22], [2.97, 4.98, 3.25], [14.54, 3.16, 0.47], [7.52, 2.53, 10.49], [5.3, 11.23, 5.47], [12.94, 13.11, 14.62], [11.74, 5.35, 13.53], [10.6, 0.43, 4.31], [1.16, 12.78, 5.26], [7.72, 4.16, 6.29], [4.61, 12.94, 0.78], [11.55, 5.59, 3.85], [7.9, 9.25, 9.13], [9.47, 12.23, 12.05]]}}, "density": {"method": "The volume that VASP's r²SCAN+rVV10 gave after the learned potential's quench.", "known_error": "It was about 4% under the measured density in 32 chalcogenide glasses and films.", "g_per_cm3": 5.51}, "thermal_conductivity": {"method": "Calculated by the harmonic theory of Allen and Feldman, in r²SCAN+rVV10 without spin, by our plane-wave PAW DFT code. That relaxed the cell's atoms again at its volume, to 0.003 eV/Å, and found its force constants by perturbation theory, at 300 eV and Γ. They were interpolated to 4×4×4 wavevectors, with the long-ranged forces of the Born charges. A mode's diffusivity sums its couplings to the others by the heat flux, and we gave that sum's delta function a Gaussian's standard deviation of 0.32 meV, which is four spacings of the lower half of the modes. The modes have Bose–Einstein statistics, and the structure is frozen at every temperature. Anharmonicity, the long free paths of sound waves, any electrons' heat and a film's interfaces are left out.", "known_error": "It usually reads low, and it failed its check on changes. For about 35 chalcogenide glasses and films at room temperature, it gave a median of about 0.75 of the measured value, and 0.6 to 1.15 for eight in ten. Most bulk selenides read about 0.7, as did Ge₂Sb₂Te₅, the best-measured film, while one laboratory's films and two Te-rich glasses mostly read high. It followed the changes among bulk Ge–Ga–Se glasses, but among like tellurides it did worse than assuming none. Other temperatures are unchecked, and many such glasses soften or crystallise below 600 K.", "at_300_k_w_per_m_k": 0.14, "along_x_y_and_z_at_300_k_w_per_m_k": [0.143, 0.136, 0.141], "by_temperature_w_per_m_k": {"100 K": 0.132, "150 K": 0.137, "200 K": 0.139, "250 K": 0.14, "300 K": 0.14, "400 K": 0.141, "500 K": 0.141, "600 K": 0.141}}, "dielectric_response": {"method": "Perturbation theory in r²SCAN+rVV10 by our DFT code, on one shifted k-point, with the ions' part from the harmonic modes at Γ. One soft mode can dominate that part in a cell.", "known_error": "These weren't checked against measurements, and defect levels in a quenched cell's gap can inflate them. In 99 chalcogenide cells the electronic constant was a median 6% above that of a method in VASP, and the static one 9%. In this cell, the program warned that the k-points may be too few for this response.", "electronic_dielectric_constant": 16.1, "static_dielectric_constant": 30.0, "mean_born_charges_e": {"As": 0.66, "In": 2.99, "Te": -1.22}}, "run_times": ["r²SCAN+rVV10 relaxation, perturbation theory with a field and Allen–Feldman sums in our DFT code (100 atoms): 1,092 s on 16 vCPUs (AMD EPYC)."]}